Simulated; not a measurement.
{"formula": "Li3Bi2NpSe6", "space_group": "C2/m", "property": "electric field gradients and quadrupole couplings", "method": {"name": "r²SCAN", "program": "dft", "known_error": "In our tests on 74 crystals, none a known magnet or with a U, 83 quadrupole couplings lay typically 10% from the measured ones, but small ones can be far off, and in four salts with nearly degenerate d orbitals Fe's Mössbauer splittings were mostly 1.6 to 3 times too large."}, "notes": ["The gradients are for atoms at rest. Vzz is the tensor's principal value of largest size. A coupling is the size of eQVzz/h, for the isotope's tabulated quadrupole moment Q (Stone, IAEA, INDC(NDS)-0833, 2021, and for Bi arXiv:2503.19488). A site's number counts its element's sites in the structure's order. The gradients are calculated with harder PAW data than usual, which can change the gradients at elements other than Bi by about a tenth.", "Spin–orbit coupling is left out, which can move the gradients at and beside Bi and Np. In our tests it moved some heavy elements' by next to nothing, and Bi's in Bi₂Se₃ by over half.", "The gradients are those of the magnetic state, whose order, uneven filling of the orbitals or slight distortion can give a site a gradient or an asymmetry that the structure's symmetry forbids. Where it makes a site's atoms differ, the largest is given. An NQR line leaves out the hyperfine field of that order, which would split it.", "The remaining notes are on the crystal's structure and ground state.", "A partly filled 5f shell has several states in r²SCAN, and a calculation can end in one that is up to 0.1 eV per atom above the lowest, with another gap and another ranking of the magnetic orders.", "The ground state's moments on neptunium are the spins alone, without the orbital moments that spin–orbit coupling brings. The real moments on neptunium, and their order, may be quite different, or they may vanish.", "r²SCAN puts the filled 5f levels of neptunium too high and the empty ones too low, so the real gap may be much wider than r²SCAN's.", "The ground state's band edges weren't searched for again with spin–orbit coupling, so its gap with that may be too wide. The ground state's two gaps alone don't show whether spin–orbit coupling has inverted the bands.", "With spin–orbit coupling a gap in r²SCAN is usually too narrow, unless the bands are inverted, so it needn't be nearer the real one than the gap without.", "r²SCAN can choose the wrong magnetic order, or give one to a crystal that really has none."], "caution": "The crystal's structure or ground state is in some doubt; see the notes after the results.", "values": {"sites": {"Li1": {"Vzz_1e21_V_per_m2": -0.032, "asymmetry": 0.36, "isotope": "7Li", "quadrupole_coupling_size_MHz": 0.031, "highest_NQR_line_MHz": 0.016}, "Li2": {"Vzz_1e21_V_per_m2": 0.015, "asymmetry": 0.33, "isotope": "7Li", "quadrupole_coupling_size_MHz": 0.015, "highest_NQR_line_MHz": 0.007}, "Bi": {"Vzz_1e21_V_per_m2": -2.16, "asymmetry": 0.34, "Vzz_axis": "at 49° to its shortest bond (to Se)", "isotope": "209Bi", "quadrupole_coupling_size_MHz": 22.1, "highest_NQR_line_MHz": 3.64}, "Np": {"Vzz_1e21_V_per_m2": null}, "Se1": {"Vzz_1e21_V_per_m2": -14.9, "asymmetry": 0.2}, "Se2": {"Vzz_1e21_V_per_m2": -13.9, "asymmetry": 0.18}}}, "structure": {"cell": {"a": 7.16, "b": 12.438, "c": 7.01, "beta": 109.56}, "sites": [["Li", "2a", 0, 0, 0], ["Li", "4g", 0, 0.3192, 0], ["Bi", "4h", 0, 0.1652, 0.5], ["Np", "2d", 0, 0.5, 0.5], ["Se", "4i", 0.2513, 0, 0.762], ["Se", "8j", 0.2477, 0.1666, 0.2391]], "relaxed_in": "r²SCAN", "starting_structure": "a calculated one from the Alexandria database"}, "ground_state": {"method": "r²SCAN", "program": "dft", "energy_above_hull_meV_per_atom": 4, "magnetic_order": "antiferromagnetic", "kind_of_order_is_decided_in_this_method": false}, "notes_on_the_results": {"notes": ["In 10²¹ V/m², Vzz comes out as −4.45 (asymmetry 0.18) at Np. That isn't given as a value, since the f shell may be partly filled, and this calculation can't be relied on for which of its orbitals are filled.", "By Löwdin's projections, Bi's p orbital along the axis of Vzz holds 0.75 electrons, and the two across it 0.75 each on average. These counts move charge from anions to cations, so they compare only between sites with like neighbours, and to about 0.03 electron. In our tests an imbalance of under 0.2 electron followed the gradient poorly.", "The remaining notes are on the crystal's structure and ground state.", "Its orders lie further apart than couplings of spins could put them, mostly by their fillings of the 5f orbitals, so the order is in doubt."]}, "run_times": {"this_property": ["r²SCAN single point with electric field gradients (24 atoms, 80 k-points, spin-polarised, 800 eV cutoff): 17 min on 32 vCPUs (Intel Xeon).", "r²SCAN single point (24 atoms, 80 k-points, spin-polarised): 12 min on 16 vCPUs (Intel Xeon).", "Together these used 12 vCPU-hours."]}}